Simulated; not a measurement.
{"formula": "IrCuZn2", "space_group": "Pmmn", "property": "relaxed structure and formation energy", "method": {"name": "r²SCAN", "program": "our DFT code", "known_error": "On alloys and other crystals with few anions or none in our tests, it missed measured formation enthalpies by 0.05 eV per atom and volumes by 1.5% on average. Its competing phases and elements may have used any of our builds. Put on one zero, their energies agreed within 0.13 meV per atom in nine of ten, but about one magnetic run in fifty ended in another state."}, "notes": ["A learned potential took the relaxation's first steps, and DFT finished it. No distortion of lower symmetry was looked for, except any that an order of spins or orbitals brings, so the crystal may be unstable against one.", "The values with spin–orbit coupling rest on a further run, with no atom moved. All the others leave it out. In our tests on six compounds, our DFT code and VASP differed by 0.01 eV per atom on average in the coupling's effect on the formation energy.", "The hull is built from a list of measured and predicted phases of these elements, in the same method. Most of those were relaxed by a learned potential and then loosely by DFT, which in a few left the potential's cell as it was.", "In our tests the cohesive energies of 22 transition metals missed by 0.4 eV per atom on average, and a compound carries its elements' errors in proportion.", "The states at the Fermi level are averaged over about 0.1 eV.", "The formation energy is relative to fcc Ir, fcc Cu and hcp Zn."], "structure": {"origin_choice": 2, "cell": {"a": 4.294, "b": 5.414, "c": 4.508}, "sites": [["Ir", "2a", 0.25, 0.25, 0.1855], ["Cu", "2b", 0.25, 0.75, 0.1822], ["Zn", "4e", 0.25, 0.0004, 0.686]], "relaxed_in": "r²SCAN", "before_relaxation": {"source": "a calculated one from the Open Quantum Materials Database", "space_group": "Pmmn", "origin_choice": 2, "cell": {"a": 4.341, "b": 5.501, "c": 4.529}, "sites": [["Ir", "2a", 0.25, 0.25, 0.1899], ["Cu", "2b", 0.25, 0.75, 0.1852], ["Zn", "4e", 0.25, 0.0004, 0.6903]]}}, "values": {"formation_energy_eV_per_atom": -0.206, "energy_above_hull_meV_per_atom": 25, "cohesive_energy_eV_per_atom": 3.7, "band_gap_eV": 0.0, "states_at_fermi_level_per_eV_per_atom": 0.26, "unenhanced_sommerfeld_coefficient_mJ_per_K2_per_mol_of_atoms": 0.61, "density_g_per_cm3": 12.25, "volume_Å3_per_atom": 13.1, "magnetic_order": "none", "formation_energy_with_spin_orbit_eV_per_atom": -0.195, "band_gap_with_spin_orbit_eV": 0.0, "states_at_fermi_level_with_spin_orbit_per_eV_per_atom": 0.28, "dimensions_of_bonding": 3, "is_polar": false, "nearest_neighbours_Å": {"Ir–Zn": 2.6, "Cu–Zn": 2.61}, "neighbours": {"Ir": "8 Zn (4 at 2.60 and 4 at 2.63 Å) and 4 Cu at 2.71 Å [anticuboctahedron]", "Cu": "8 Zn (4 at 2.61, 2 at 2.62 and 2 at 2.64 Å) and 4 Ir at 2.71 Å [anticuboctahedron]", "Zn": "4 Ir (2 at 2.60 and 2 at 2.63 Å), 4 Cu (2 at 2.61, 1 at 2.62 and 1 at 2.64 Å) and 4 Zn (1 at 2.70, 1 at 2.71 and 2 at 2.72 Å) [anticuboctahedron]"}, "shortest_distances_of_other_pairs_Å": {"Cu–Cu": 3.83, "Ir–Ir": 3.84}, "lowest_mixture_of_other_formulas": [{"formula": "Ir4Zn9", "space_group": "I4/mmm", "share_of_atoms": 0.65, "formation_energy_eV_per_atom": -0.305, "structure_is_from": "our own calculations"}, {"formula": "Cu", "share_of_atoms": 0.25}, {"formula": "IrZn", "space_group": "C2/m", "share_of_atoms": 0.1, "formation_energy_eV_per_atom": -0.24, "structure_is_from": "OQMD"}], "energy_above_that_mixture_meV_per_atom": 16}, "notes_on_the_results": {"notes": ["The crystal lies 25 meV per atom above another structure of this formula, one from Alexandria in space group P4/mmm. That structure has a formation energy of −0.231 eV per atom and 13.0 Å³ per atom, and is listed with 4 atoms in its primitive cell. On its own mesh of k-points, that structure's gap is zero in r²SCAN.", "No lower state came from starting with parallel spins."]}, "run_times": {"relaxation_and_ground_state": ["The learned potential PET-MAD, first guess at the structure, which DFT may not use (8 atoms): 10 s on 4 vCPUs (AMD EPYC).", "Our DFT code, r²SCAN single point, 5 runs (8 atoms): from 8 s (300 k-points, light settings) to 17 s (300 k-points, spin-polarised, light settings) on 4 vCPUs (Intel Xeon), summing to 66 s.", "Our DFT code, r²SCAN relaxation, 2 runs (8 atoms): 11 s (360 k-points, 5 steps) and 11 s (864 k-points, 4 steps) on 16 vCPUs (Intel Xeon).", "Our DFT code, r²SCAN single point with band energies (8 atoms, 420 k-points, bands at 354 k-points): 9 s on 16 vCPUs (Intel Xeon).", "Our DFT code, r²SCAN single point with density of states (8 atoms, 216 k-points, 1,728-point k-mesh for the density of states): 7 s on 16 vCPUs (AMD EPYC).", "Our DFT code, r²SCAN+SOC single point with density of states (8 atoms, 216 k-points, 1,728-point k-mesh for the density of states): 25 s on 16 vCPUs (Intel Xeon).", "Together these used 22 vCPU-minutes."]}}